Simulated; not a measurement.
{"fragment": "CCCHCHCC", "formula": "C6H2", "face": "NiAl(110)", "about": "Part of a network of reactions for the thermal atomic layer deposition of NiAl on itself. The slab was cut from the crystal at rev-vdW-DF2's lattice (a = 2.881 Å), and is 6.2 Å thick, with its lowest 50% of atoms held and Al and Ni outermost. In rev-vdW-DF2 it had the lowest surface energy of 8 endings of 5 low-index faces that aren't polar, each in its smallest cell, at chemical potentials midway between those of the film's equilibria with its two neighbouring solids. In rev-vdW-DF2's tests of this slab with Cl, CO and an adatom, a finer k-mesh than the energies' moved an energy of adsorption by up to 0.02 eV (1.2%), a wider cell (where the site was the same) by 0.01 eV (1.1%), and more held layers by 0.04 eV (2.9%), where the percentages are of those energies' mean size.", "method": "Plane-wave PAW DFT. rev-vdW-DF2 made the structures and vibrations, from starts that learned potentials proposed, and r²SCAN+rVV10, optB88-vdW and RPBE are single points on those structures. optB88-vdW is close kin to rev-vdW-DF2, so their agreement shows little, and RPBE has no dispersion, so it binds large fragments too weakly. A star marks what is adsorbed. Each fragment is alone in its cell on a clean face, where a film that grows is crowded and rough. Energies are electronic, with no zero-point energy unless they say so. The slab is Al32Ni32, with its lowest 32 atoms held, in a cell of 0.94 nm² by 22.5 Å, with a dipole correction. Its k-mesh is 2×2 shifted for structures and 3×3 for energies, which are extrapolated from a Gaussian smearing of 0.2 eV. Each energy had a search for lower electronic states. rev-vdW-DF2's also tested for a magnet, and the other methods have spin only where it found one. Free molecules and solids were relaxed in rev-vdW-DF2 too, in cells and meshes of their own, and each method has one cutoff for them and the slab. Atoms count as bonded within 1.22 times the sum of their covalent radii plus 0.1 Å, and hollows of different stacking aren't told apart. Wavenumbers are with the slab held still, so by the reduced mass the stretch of a bond to one of its atoms is too low, by up to about half where that atom is much the lighter.", "search": "The learned potential PET-MAD relaxed 112 starts, which were made by docking it at random sites. It then tried 96 changes to the lowest. Another learned potential relaxed 144 more starts. DFT relaxed 3 of the proposed structures.", "known_errors": ["Against 9 binding energies of H, O and small molecules on Ru, Rh and Ir, derived from measurements, the mean absolute error was 0.33 eV (29% of the mean size) in rev-vdW-DF2, 0.49 (43%) in r²SCAN+rVV10, 0.33 (29%) in optB88-vdW and 0.29 (25%) in RPBE. In rev-vdW-DF2, all of them were too strong. RPBE's error is mostly that of NH₃ and two alkanes, which it binds too weakly or not at all. In rev-vdW-DF2, 7 differences between them of over 0.2 eV (0.61 on average) were 25% off, and 100% had the right sign. So rev-vdW-DF2 missed our pass mark (0.2 eV and 25%, with differences under 50% off and 85% right in sign). Trends between faces are barely tested. No measured case had a halogen, a precursor or a large ligand, or was on Mo or a compound.", "A random 75 early fragments were searched again, about three times as hard and from another seed. In rev-vdW-DF2 that found a state over 0.1 eV lower (3% of a mean formation energy) in 6 of them, by at most 0.8 eV. The larger ones among them had had about 50 to 65 starts on PET-MAD, where later ones have 112."], "first_starts_that_became_something_else_on_PET-MAD": {"cyclo[C(C)CCCHCH]*": 1}, "formation_energy_eV": {"reaction": "6 CH4(g) → CCCHCHCC* + 11 H2(g)", "rev-vdW-DF2": 8.87, "r²SCAN+rVV10": 9.65, "optB88-vdW": 8.87, "RPBE": 10.67, "range": "1.80 eV, 19% of their mean size (0.78 eV without RPBE)", "signs": "agree"}, "in_rev-vdW-DF2": {"bonded": "C to 2 Al and 2 Ni (×2); C to 1 Al and 1 Ni (×2)", "bonds_to_the_slab_Å": {"C1–Ni(s)": [1.93, 2.05], "C1–Al(s)": [2.04, 2.44], "C2–Ni(s)": [2.09], "C2–Al(s)": [2.15], "C7–Ni(s)": [2.09], "C7–Al(s)": [2.15], "C8–Ni(s)": [1.93, 2.05], "C8–Al(s)": [2.04, 2.44]}, "own_bonds_Å": {"C1–C2": 1.35, "C2–C3": 1.41, "C3–H4": 1.09, "C3–C5": 1.39, "C5–H6": 1.09, "C5–C7": 1.41, "C7–C8": 1.35}, "bader_charge_e": -2.67, "bader_charges_e": {"C1": -0.84, "C2": -0.58, "C3": 0.04, "H4": 0.05, "C5": 0.04, "H6": 0.05, "C7": -0.58, "C8": -0.84}, "work_function_eV": {"clean": 4.89, "with_it": 4.37}, "d_band_centre_of_the_bonded_atoms_when_clean_eV": -1.53, "largest_move_of_a_slab_atom_Å": 0.26, "wavenumbers_cm-1": "114 170 222 233 271 275 289 343 368 404 416 489 704 730 851 881 990 1142 1329 1405 1499 1582 3039 3054", "poses_and_their_eV_above_it_on_the_structures_mesh": [["C to 2 Al and 2 Ni (×2); C to 1 Al and 1 Ni (×2)", 0.0], ["C to 1 Al and 2 Ni (×4)", 0.09], ["C to 1 Al and 2 Ni (×2); C to 1 Ni (×2)", 0.28]], "structure_Å": "C1 0.00 0.00 0.97; C2 0.38 -1.16 1.54; C3 0.71 -1.86 2.71; H4 0.60 -1.34 3.67; C5 1.19 -3.17 2.71; H6 1.30 -3.69 3.67; C7 1.51 -3.87 1.54; C8 1.89 -5.03 0.97; Al(s) -1.55 0.94 0.03; Al(s) 1.83 -1.26 -0.05; Ni(s) 1.06 1.22 -0.09; Ni(s) -0.84 -1.53 -0.11; Al(s) 0.06 -3.77 -0.05; Ni(s) 2.74 -3.51 -0.11; Al(s) 3.45 -5.97 0.03; Ni(s) 0.84 -6.25 -0.09"}, "run_times": ["a search for a fragment's poses with the learned potential PET-MAD (72 atoms): 500 s on 16 vCPUs (AMD EPYC).", "relaxations with a learned potential, and not DFT (72 atoms): 26 s on one shared H100.", "rev-vdW-DF2 relaxation of a slab, 4 runs (64 to 72 atoms): 23 to 97 s each on 16 vCPUs (AMD EPYC).", "rev-vdW-DF2 single point on a slab, with a search for lower electronic states, 4 runs (64 to 72 atoms): 11 to 244 s each on 16 vCPUs (AMD EPYC).", "r²SCAN+rVV10 single point on a slab, with a search for lower electronic states, 2 runs (64 to 72 atoms): 71 to 97 s each on 16 vCPUs (AMD EPYC).", "optB88-vdW single point on a slab, with a search for lower electronic states, 2 runs (64 to 72 atoms): 18 to 23 s each on 16 vCPUs (AMD EPYC).", "RPBE single point on a slab, with a search for lower electronic states, 2 runs (64 to 72 atoms): 17 to 22 s each on 16 vCPUs (AMD EPYC).", "rev-vdW-DF2 force constants of an adsorbate by finite differences in the DFT code, 2 runs (72 atoms): 211 to 282 s each on 16 vCPUs (AMD EPYC)."]}